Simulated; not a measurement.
{"formula": "LaCo13", "space_group": "Fm-3c", "property": "orbital make-up of the electronic states", "method": {"name": "r²SCAN, with Löwdin's projections of the states", "program": "our DFT code", "known_error": "In our tests on 61 crystals, our DFT code and VASP agreed within 0.05 eV on a centre and 1 point on a share nine times in ten, but another choice of orbitals often changes a share by 10 to 60% of itself, and typically moves a centre by 0.1 eV, or by 0.3 for an early metal's d and 0.7 for a metal's p."}, "notes": ["Our DFT code projects the states on free atoms' orbitals, made orthogonal by Löwdin's method, and our own script averages over energy, so counts and shares are approximate.", "A shell's centre is the mean energy of the middle 80% of its filled states, over all its element's atoms, and its marks are the means around their 10% and 90% points. Its count includes its share of the bonds, so a formally empty shell has one too.", "Energies are from the Fermi level, and states are counted down to −12 eV, or −17 for La 5d. A shell may have gaps between its marks, so its centre is a mean and needn't be a level. Weight in a distant band can pull a mark far out, and the centre too.", "Densities of states are of both spins, and are converged to about 5%, except beside narrow peaks and in dips. Those at the Fermi level are averaged over about 0.1 eV, so beside a steep edge they take in its tail.", "The rest of the states lies in shells that aren't named, such as most elements' outer s, or in no orbital, as between the atoms. Most metals' empty p shells aren't projected on, so their neighbours' counts and shares take in part of that weight.", "The d shell of La is wide enough to take in part of the neighbours' states, so its weight in the filled states and at the Fermi level can be too high.", "The f shell of La is empty in the free atom, so its count is mixed in from other states, and its weight in the filled states and at the Fermi level depends much on the projection.", "The remaining notes are on the crystal's structure and ground state.", "r²SCAN can give a metal moments that are too large, or that the real one lacks, and can choose the wrong order."], "structure": {"cell": {"a": 11.214}, "sites": [["La", "8a", 0.25, 0.25, 0.25], ["Co", "8b", 0, 0, 0], ["Co", "96i", 0, 0.118, 0.1782]], "relaxed_in": "r²SCAN", "starting_structure": "a measured one from the Crystallography Open Database"}, "values": {"filled_shells": {"La 5d": {"electrons_per_atom": 2.5, "centre_eV": -2.78, "lower_mark_eV": -5.4, "upper_mark_eV": -0.5}, "La 4f": {"electrons_per_atom": 0.2, "centre_eV": -2.1, "lower_mark_eV": -4.3, "upper_mark_eV": -0.3}, "Co 3d": {"electrons_per_atom": 7.8, "centre_eV": -2.86, "lower_mark_eV": -4.8, "upper_mark_eV": -1.0}}, "states_at_the_fermi_level_per_eV_per_atom": 0.87, "mean_states_per_eV_per_atom_in_ranges_from_the_fermi_level": {"−1.5 to 0 eV": 0.85, "−0.3 to 0 eV": 1.01, "0 to 0.3 eV": 1.1, "0 to 1.5 eV": 1.17}, "shares_at_the_fermi_level_percent": {"Co 3d": 89, "La 5d": 2, "La 4f": 1, "the rest": 8}, "states_at_the_fermi_level_per_eV_per_atom_of_its_element": {"La 5d": 0.29, "La 4f": 0.084, "Co 3d": 0.83}}, "ground_state": {"method": "r²SCAN", "program": "our DFT code", "energy_above_hull_meV_per_atom": 0, "magnetic_order": "ferromagnetic"}, "notes_on_the_results": {"notes": ["Within 1.5 eV of the Fermi level the density of states, per eV and atom and averaged over about 0.1 eV, is highest (1.83) at +1.15 eV. It stays above half of that from +0.78 to +1.38 eV. Within 1.5 eV of the Fermi level it is lowest (0.44) at −0.95 eV."]}, "run_times": {"this_property": ["Our DFT code, r²SCAN single point with density of states (28 atoms, 6×6×6 k-mesh, 10×10×10 k-mesh for the density of states, spin-polarised): 2.1 min on 16 vCPUs (AMD EPYC)."]}}